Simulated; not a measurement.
{"series": "Exchange of Me in InMe3 with a co-reactant, in the gas", "what_changes": "the co-reactant", "about": "These values are gathered from the members' own records, and the series may have further members that aren't given here. A pair of members is compared in the methods that have both. The methods disagree on it if two put it in opposite orders, each by more than any stated margin, and it's otherwise too close to tell if one is within that margin. Signs are counted likewise. A percentage is null where the mean size is within the margin. Agreement between methods doesn't show that they're right.", "quantities": [{"quantity": "the reaction's enthalpy at 298 K, in kJ/mol", "methods_and_checks": ["Single points, in Gaussian bases, on PBE0-D3(BJ) structures, with shared vibrational and spin–orbit terms. CCSD(T) is in a triple-zeta basis, with MP2's correction to quadruple zeta. A member may never have been made. The check that follows covers only the members that are marked as within it. On 30 measured exchange enthalpies (nearly all the mean, per ligand, of replacing all of a centre's halides, methyls or hydrides with HF or water), ωB97M-V is off by a mean of 5 kJ/mol (11%), and passes the marks that were set beforehand."], "members": [{"member": "HF, which leaves F on the centre and gives H–Me", "ωB97M-V": -115.6, "PBE0-D3(BJ)": -111.9, "r²SCAN-D4": -127.7, "ωB97M(2)": -117.2, "CCSD(T)": -110.1}, {"member": "NH3, which leaves NH2 on the centre and gives H–Me", "ωB97M-V": -45.1, "PBE0-D3(BJ)": -42.9, "r²SCAN-D4": -49.5, "ωB97M(2)": -48.2, "CCSD(T)": -47.0}, {"member": "H2O, which leaves OH on the centre and gives H–Me", "ωB97M-V": -68.8, "PBE0-D3(BJ)": -66.1, "r²SCAN-D4": -78.8, "ωB97M(2)": -73.2, "CCSD(T)": -69.5}, {"member": "H2S, which leaves SH on the centre and gives H–Me", "ωB97M-V": -123.8, "PBE0-D3(BJ)": -128.7, "r²SCAN-D4": -132.8, "ωB97M(2)": -126.6, "CCSD(T)": -124.9}], "agreement": {"margin": 4.0, "all methods": {"on_each_member's_sign": {"agree": 4, "disagree": 0}, "on_each_pair's_order": {"agree": 6, "disagree": 0}}, "PBE0-D3(BJ) against ωB97M-V": {"on_each_member's_sign": {"agree": 4, "disagree": 0}, "on_each_pair's_order": {"agree": 6, "disagree": 0}, "mean_difference": 0.925, "mean_absolute_difference_as_percent_of_the_mean_size": 3.8, "mean_absolute_difference_in_changes_between_members_as_percent_of_their_mean_size": 9.3}, "r²SCAN-D4 against ωB97M-V": {"on_each_member's_sign": {"agree": 4, "disagree": 0}, "on_each_pair's_order": {"agree": 6, "disagree": 0}, "mean_difference": -8.88, "mean_absolute_difference_as_percent_of_the_mean_size": 10.0, "mean_absolute_difference_in_changes_between_members_as_percent_of_their_mean_size": 8.5}, "ωB97M(2) against ωB97M-V": {"on_each_member's_sign": {"agree": 4, "disagree": 0}, "on_each_pair's_order": {"agree": 6, "disagree": 0}, "mean_difference": -2.98, "mean_absolute_difference_as_percent_of_the_mean_size": 3.4, "mean_absolute_difference_in_changes_between_members_as_percent_of_their_mean_size": 3.1}, "CCSD(T) against ωB97M-V": {"on_each_member's_sign": {"agree": 4, "disagree": 0}, "on_each_pair's_order": {"agree": 6, "disagree": 0}, "mean_difference": 0.45, "mean_absolute_difference_as_percent_of_the_mean_size": 2.6, "mean_absolute_difference_in_changes_between_members_as_percent_of_their_mean_size": 8.0}}}, {"quantity": "the saddle point's enthalpy over the separate reactants at 298 K, in kJ/mol", "methods_and_checks": ["Single points, in Gaussian bases, on PBE0-D3(BJ) structures, with shared vibrational and spin–orbit terms. CCSD(T) is in a triple-zeta basis, with MP2's correction to quadruple zeta. A member may never have been made. The check that follows covers only the members that are marked as within it. A check on 9 measured activation energies (of β-hydride elimination from alkyls of B, Al and Ga, and of the decay of SiH4, Si2H6 and GeH4) missed its marks, as only 5 gave a saddle in PBE0. With ωB97M-V added for such saddles, 9 of the same cases give one, and ωB97M-V is off by a mean of 10 kJ/mol (6.3%), and most on Si2H6, whose saddle lies under its products. Its changes between like molecules are 83% off, and too few are clear for a verdict. Any complex of the two reactants isn't calculated here. Where a Lewis acid meets a base such as NH3 or H2O, the barrier from their complex can be higher by 100 kJ/mol or more."], "members": [{"member": "HF, which leaves F on the centre and gives H–Me", "ωB97M-V": 1.2, "PBE0-D3(BJ)": -4.1, "r²SCAN-D4": -19.7, "ωB97M(2)": 4.9, "CCSD(T)": 10.3}, {"member": "NH3, which leaves NH2 on the centre and gives H–Me", "ωB97M-V": 70.2, "PBE0-D3(BJ)": 59.0, "r²SCAN-D4": 49.6, "ωB97M(2)": 70.9, "CCSD(T)": 71.4}, {"member": "H2O, which leaves OH on the centre and gives H–Me", "ωB97M-V": 40.1, "PBE0-D3(BJ)": 32.6, "r²SCAN-D4": 18.1, "ωB97M(2)": 41.0, "CCSD(T)": 43.9}, {"member": "H2S, which leaves SH on the centre and gives H–Me", "ωB97M-V": 42.9, "PBE0-D3(BJ)": 22.7, "r²SCAN-D4": 14.2, "ωB97M(2)": 43.3, "CCSD(T)": 42.7}], "agreement": {"margin": 4.0, "all methods": {"on_each_member's_sign": {"agree": 3, "disagree": 1}, "on_each_pair's_order": {"agree": 5, "disagree": 0, "too_close_to_tell": 1}}, "PBE0-D3(BJ) against ωB97M-V": {"on_each_member's_sign": {"agree": 3, "disagree": 0, "too_close_to_tell": 1}, "on_each_pair's_order": {"agree": 5, "disagree": 0, "too_close_to_tell": 1}, "mean_difference": -11.1, "mean_absolute_difference_as_percent_of_the_mean_size": 28.6, "mean_absolute_difference_in_changes_between_members_as_percent_of_their_mean_size": 23.1}, "r²SCAN-D4 against ωB97M-V": {"on_each_member's_sign": {"agree": 3, "disagree": 0, "too_close_to_tell": 1}, "on_each_pair's_order": {"agree": 5, "disagree": 0, "too_close_to_tell": 1}, "mean_difference": -23.1, "mean_absolute_difference_as_percent_of_the_mean_size": 59.7, "mean_absolute_difference_in_changes_between_members_as_percent_of_their_mean_size": 12.1}, "ωB97M(2) against ωB97M-V": {"on_each_member's_sign": {"agree": 3, "disagree": 0, "too_close_to_tell": 1}, "on_each_pair's_order": {"agree": 5, "disagree": 0, "too_close_to_tell": 1}, "mean_difference": 1.43, "mean_absolute_difference_as_percent_of_the_mean_size": 3.7, "mean_absolute_difference_in_changes_between_members_as_percent_of_their_mean_size": 4.8}, "CCSD(T) against ωB97M-V": {"on_each_member's_sign": {"agree": 3, "disagree": 0, "too_close_to_tell": 1}, "on_each_pair's_order": {"agree": 5, "disagree": 0, "too_close_to_tell": 1}, "mean_difference": 3.48, "mean_absolute_difference_as_percent_of_the_mean_size": 9.3, "mean_absolute_difference_in_changes_between_members_as_percent_of_their_mean_size": 14.5}}}]}